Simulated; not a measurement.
{"formula": "Mo2MnB2", "space_group": "Immm", "property": "magnetocrystalline anisotropy and orbital moments", "method": {"name": "r²SCAN with spin–orbit coupling, in the projected form, by second variation, summed by tetrahedra", "program": "dft", "known_error": "On 20 ferromagnetic metals in our tests, given their measured structures and orders, it had the measured easy direction for 16 and the anisotropy constant within a factor of two for 10, but another order can reverse its sign. r²SCAN has no unique form for spins that can tilt. On 60 random magnets with small cells, in the DFT code but with smearing, older PAW data and coarser k-meshes, the spin–orbit part in its multicollinear form, which we trust less, differed from the projected form's by a median of 21%, and had the other sign for 6. In the projected form, second variation came within 10% of self-consistent runs for 56 of the 58 of those that had both."}, "notes": ["The anisotropy field is 2K/M, the magnetic hardness is √(K/μ₀M²), and the bound on the energy product is for a coercivity as large as that field.", "The anisotropy is for 0 K, and includes the dipolar energy. We haven't tested the orbital moments against measurements.", "The remaining notes are on the crystal's structure and ground state.", "r²SCAN can give a metal moments that are too large, or that the real one lacks, and can choose the wrong order."], "caution": "The crystal's structure or ground state is in some doubt; see the notes after the results.", "structure": {"cell": {"a": 3.165, "b": 4.711, "c": 7.081}, "sites": [["Mo", "4i", 0, 0, 0.2966], ["Mn", "2b", 0, 0.5, 0.5], ["B", "4g", 0, 0.3074, 0]], "relaxed_in": "r²SCAN", "starting_structure": "a calculated one from the Open Quantum Materials Database"}, "values": {"anisotropy_constant_MJ_per_m3": 0.11, "anisotropy_energy_meV_per_magnetic_atom": 0.036, "easy_axis": "a", "hard_axis": "b", "direction_is_clear_of_the_k_point_error": true, "anisotropy_field_T": 0.55, "magnetic_hardness_parameter": 0.75, "bound_on_the_energy_product_kJ_per_m3": 48, "spin_magnetisation_T": 0.49, "orbital_moments_μB": {"spins along a": {"Mo": -0.005, "Mn": 0.042}, "spins along c": {"Mo": -0.001, "Mn": 0.032}}}, "ground_state": {"method": "r²SCAN", "program": "dft", "energy_above_hull_meV_per_atom": 70, "magnetic_order": "ferromagnetic"}, "notes_on_the_results": {"notes": ["Spin–orbit coupling is added to the collinear state by second variation. In r²SCAN the spin moments within atomic spheres are Mo −0.04, Mn 2.23 μB.", "The easiest direction is a. Spins along c cost 0.0357 meV per magnetic atom more, and along b, the hardest, 0.2510. The barrier between the first two is K = 0.108 MJ/m³, to within about 0.033 from the k-points and how they are summed.", "In meV per magnetic atom, the energy along c less that along a is made of +0.0212 from spin–orbit coupling in second variation with smearing, −0.0039 from removing the smearing and +0.0183 from the dipolar fields between the atoms (without a sample's shape). Half the change in each element's spin–orbit energy is Mo +0.0255, Mn −0.0024, B +0.0006. That splits what two elements cause together equally between them, and would add up to the first part if second order were exact.", "Orbital moments are means over a site's atoms, projected on orthogonalised (Löwdin) atomic orbitals, in second variation, and positive where parallel to the atom's spin.", "The dipolar part is summed over the spin density of the run without spin–orbit coupling. It leaves out each atom's field on itself, taking an atom to be all the points that lie nearest to it. With touching spheres as the atoms, it would be +0.0142 meV per magnetic atom, in place of +0.0183.", "In its projected form, r²SCAN sees the spin density only along the direction that is being tested, so a tilt of the spins away from that direction has no exchange field.", "The finest k-mesh has 8,640 points. The directions' energies are summed on it by tetrahedra, which have no smearing but converge more slowly with the k-mesh. The density, the spin and orbital moments and the elements' shares have a Gaussian smearing of 0.1 eV. The PAW data and the cutoff, of 528 eV, are the defaults of the DFT code.", "The remaining notes are on the crystal's structure and ground state.", "The crystal lies 70 meV per atom above another structure of this formula, one from the Materials Project in space group P4/mbm."]}, "run_times": {"this_property": ["r²SCAN single point (5 atoms, 1,080 k-points, spin-polarised): 14 s on 4 vCPUs (Intel Xeon).", "NumPy and SciPy, dipolar sum over the spin density: 2 s on 4 vCPUs (Intel Xeon).", "r²SCAN single point with force-theorem magnetic anisotropy, continued from the converged state (5 atoms, 1,080 k-points, 8,640-point k-mesh for the non-self-consistent bands, spin-polarised): 2.2 min on 4 vCPUs (Intel Xeon).", "Together these used 10 vCPU-minutes."]}}